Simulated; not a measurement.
{"material": "amorphous Ba₂Lu₂O₅ on GaN", "family": "amorphous insulators on GaN and silicon carbide", "design": {"channel": "GaN", "host": "Lu", "guest": "Ba", "share": 0.5, "nitrogen": 0}, "what": "one periodic stack of amorphous Ba₂Lu₂O₅ and GaN(0001), with two interfaces", "formula": "Ba22Ga120Lu22H18N120O64", "method": "Quenched from the melt with the learned potential PET-MAD, and partly relaxed in r²SCAN with the channel's inner planes held. The barriers use this stack's line-up, HSE06 edges for the channel, and dielectric-dependent PBE0 edges for the vibrating glass. The channel is two mirrored halves, whose backs are capped with hydrogen and face each other across a gap.", "check_against_measurements": {"summary": "Barriers for holes were compared with 18 photoemission values from three groups, mostly of simple oxides on GaN. A change of insulator within one group's values was 0.63 eV off, against 1.03 eV for predicting no change, but among the metal oxides alone it was hardly better than predicting no change. Barriers for electrons failed the same check (1.6 eV off, no better than no change), and oxynitrides, the interface's own dipole and the other properties are unchecked.", "properties": {"barrier for holes": {"bar": "missed, with an error in a change of 0.63 eV, where 0.5 was allowed and predicting no change gives 1.03", "least_change_taken_as_resolved": "0.65 eV"}}, "failed": {"barrier for electrons": "an error in a change of 1.63 eV, against a bar of 0.50 and 1.60 for predicting no change"}}, "known_limit": "Against 12 measured cases on GaN and SiC, ten of this method's conduction edges were within about 0.8 eV, as often high as low. MgO's was about 3 eV too low, and that of an oxide of Al and Ti 1.5 eV too high. So a change in the barrier for electrons between insulators was no better than predicting none.", "caveats": ["By our own rule, a cell is partly crystallised if its cations' strongest Bragg peak is over half a perfect crystal's. Glassy ones have 0.15 to 0.4 of it, and some lie between.", "The hybrid's gaps of these glasses can miss those of real films by about 2 eV either way. Silica's is 9.9 eV against a measured 8.9 (Afanas'ev and Stesmans, 2000), and MgO's barriers on GaN are 2.3 eV for holes and 0.1 for electrons, against a measured 1.2 and 2.8 (Supardan and colleagues, 2019)."], "quench_ps": 13.8, "partly_crystallised": false, "strongest_bragg_peak_of_the_cations": 0.291, "barriers_ev": {"electrons": 1.028, "holes": 0.685}, "r2scan_gap_at_one_k_point_ev": 2.247, "largest_force_left_ev_angstrom": 0.178, "structure_from_learned_potential": {"lattice_angstrom": [[9.567, 5.524, 0.0], [-9.567, 5.524, 0.0], [0.0, 0.0, 50.918]], "sites_fractional": [["Ga", 0.0125, 0.5052, 0.5523], ["Ga", 0.1686, 0.8391, 0.5384], ["Ga", 0.0225, 0.0066, 0.5495], ["Ga", 0.1665, 0.3341, 0.5508], ["Ga", 0.3482, 0.6877, 0.5501], ["Ga", 0.3124, 0.1514, 0.5505], ["Ga", 0.4982, 0.5022, 0.5544], ["Ga", 0.6787, 0.8423, 0.5516], ["Ga", 0.5005, 0.011, 0.5534], ["Ga", 0.6704, 0.3392, 0.5535], ["Ga", 0.8441, 0.6687, 0.5525], ["Ga", 0.8372, 0.1716, 0.553], ["N", 0.1739, 0.6733, 0.5371], ["N", 0.338, 0.0045, 0.536], ["N", 0.1696, 0.1773, 0.5353], ["N", 0.3363, 0.5096, 0.54], ["N", 0.5154, 0.8509, 0.5385], ["N", 0.4915, 0.3289, 0.5418], ["N", 0.6705, 0.6656, 0.5405], ["N", 0.8487, 0.0074, 0.5397], ["N", 0.6694, 0.1725, 0.5397], ["N", 0.8418, 0.503, 0.5395], ["N", 0.9985, 0.8334, 0.536], ["N", 0.0022, 0.3367, 0.5386], ["Ga", 0.1669, 0.6629, 0.4986], ["Ga", 0.3386, 0.0047, 0.498], ["Ga", 0.167, 0.1683, 0.4984], ["Ga", 0.3341, 0.5005, 0.5009], ["Ga", 0.5029, 0.8367, 0.5003], ["Ga", 0.4993, 0.3334, 0.5016], ["Ga", 0.6665, 0.666, 0.5013], ["Ga", 0.8353, 0.0019, 0.5008], ["Ga", 0.6676, 0.1678, 0.5012], ["Ga", 0.8344, 0.4999, 0.5009], ["Ga", 0.9953, 0.8328, 0.4979], ["Ga", 0.9997, 0.3328, 0.5005], ["N", 0.0, 0.5, 0.4875], ["N", 0.1667, 0.8333, 0.4875], ["N", 0.0, 0.0, 0.4875], ["N", 0.1667, 0.3333, 0.4875], ["N", 0.3333, 0.6667, 0.4875], ["N", 0.3333, 0.1667, 0.4875], ["N", 0.5, 0.5, 0.4875], ["N", 0.6667, 0.8333, 0.4875], ["N", 0.5, 0.0, 0.4875], ["N", 0.6667, 0.3333, 0.4875], ["N", 0.8333, 0.6667, 0.4875], ["N", 0.8333, 0.1667, 0.4875], ["Ga", 0.0, 0.5, 0.449], ["Ga", 0.1667, 0.8333, 0.449], ["Ga", 0.0, 0.0, 0.449], ["Ga", 0.1667, 0.3333, 0.449], ["Ga", 0.3333, 0.6667, 0.449], ["Ga", 0.3333, 0.1667, 0.449], ["Ga", 0.5, 0.5, 0.449], ["Ga", 0.6667, 0.8333, 0.449], ["Ga", 0.5, 0.0, 0.449], ["Ga", 0.6667, 0.3333, 0.449], ["Ga", 0.8333, 0.6667, 0.449], ["Ga", 0.8333, 0.1667, 0.449], ["N", 0.1667, 0.6667, 0.4364], ["N", 0.3333, 1.0, 0.4364], ["N", 0.1667, 0.1667, 0.4364], ["N", 0.3333, 0.5, 0.4364], ["N", 0.5, 0.8333, 0.4364], ["N", 0.5, 0.3333, 0.4364], ["N", 0.6667, 0.6667, 0.4364], ["N", 0.8333, 1.0, 0.4364], ["N", 0.6667, 0.1667, 0.4364], ["N", 0.8333, 0.5, 0.4364], ["N", 0.0, 0.8333, 0.4364], ["N", 1.0, 0.3333, 0.4364], ["Ga", 0.1667, 0.6667, 0.398], ["Ga", 0.3333, 1.0, 0.398], ["Ga", 0.1667, 0.1667, 0.398], ["Ga", 0.3333, 0.5, 0.398], ["Ga", 0.5, 0.8333, 0.398], ["Ga", 0.5, 0.3333, 0.398], ["Ga", 0.6667, 0.6667, 0.398], ["Ga", 0.8333, 1.0, 0.398], ["Ga", 0.6667, 0.1667, 0.398], ["Ga", 0.8333, 0.5, 0.398], ["Ga", 0.0, 0.8333, 0.398], ["Ga", 1.0, 0.3333, 0.398], ["N", 0.0, 0.5, 0.3854], ["N", 0.1667, 0.8333, 0.3854], ["N", 0.0, 0.0, 0.3854], ["N", 0.1667, 0.3333, 0.3854], ["N", 0.3333, 0.6667, 0.3854], ["N", 0.3333, 0.1667, 0.3854], ["N", 0.5, 0.5, 0.3854], ["N", 0.6667, 0.8333, 0.3854], ["N", 0.5, 0.0, 0.3854], ["N", 0.6667, 0.3333, 0.3854], ["N", 0.8333, 0.6667, 0.3854], ["N", 0.8333, 0.1667, 0.3854], ["Ga", 0.0, 0.5, 0.347], ["Ga", 0.1667, 0.8333, 0.347], ["Ga", 0.0, 0.0, 0.347], ["Ga", 0.1667, 0.3333, 0.347], ["Ga", 0.3333, 0.6667, 0.347], ["Ga", 0.3333, 0.1667, 0.347], ["Ga", 0.5, 0.5, 0.347], ["Ga", 0.6667, 0.8333, 0.347], ["Ga", 0.5, 0.0, 0.347], ["Ga", 0.6667, 0.3333, 0.347], ["Ga", 0.8333, 0.6667, 0.347], ["Ga", 0.8333, 0.1667, 0.347], ["N", 0.1667, 0.6667, 0.3344], ["N", 0.3333, 1.0, 0.3344], ["N", 0.1667, 0.1667, 0.3344], ["N", 0.3333, 0.5, 0.3344], ["N", 0.5, 0.8333, 0.3344], ["N", 0.5, 0.3333, 0.3344], ["N", 0.6667, 0.6667, 0.3344], ["N", 0.8333, 1.0, 0.3344], ["N", 0.6667, 0.1667, 0.3344], ["N", 0.8333, 0.5, 0.3344], ["N", 0.0, 0.8333, 0.3344], ["N", 1.0, 0.3333, 0.3344], ["H", 0.3333, 1.0, 0.3144], ["H", 0.1667, 0.1667, 0.3144], ["H", 0.3333, 0.5, 0.3144], ["H", 0.5, 0.8333, 0.3144], ["H", 0.6667, 0.6667, 0.3144], ["H", 0.6667, 0.1667, 0.3144], ["H", 0.8333, 0.5, 0.3144], ["H", 0.0, 0.8333, 0.3144], ["H", 1.0, 0.3333, 0.3144], ["Ga", 0.9926, 0.4917, 0.998], ["Ga", 0.1603, 0.8305, 0.0005], ["Ga", 0.9996, 0.9985, 0.9997], ["Ga", 0.1678, 0.3317, 0.9971], ["Ga", 0.3308, 0.6643, 0.9983], ["Ga", 0.3344, 0.1683, 0.0108], ["Ga", 0.4983, 0.5032, 0.9982], ["Ga", 0.6691, 0.8302, 0.9992], ["Ga", 0.4986, 0.9999, 0.9994], ["Ga", 0.6655, 0.3364, 0.0013], ["Ga", 0.8308, 0.6626, 0.0014], ["Ga", 0.836, 0.164, 0.9999], ["N", 0.1627, 0.6631, 0.0116], ["N", 0.3317, 0.9976, 0.0133], ["N", 0.1649, 0.1656, 0.0131], ["N", 0.3303, 0.4981, 0.0114], ["N", 0.4996, 0.8325, 0.0111], ["N", 0.5, 0.3376, 0.0136], ["N", 0.663, 0.6634, 0.0132], ["N", 0.8338, 0.9983, 0.0126], ["N", 0.6675, 0.167, 0.0119], ["N", 0.833, 0.497, 0.0135], ["N", 0.9972, 0.8331, 0.0132], ["N", 0.002, 0.3307, 0.0117], ["Ga", 0.166, 0.665, 0.0502], ["Ga", 0.3332, 0.9962, 0.0522], ["Ga", 0.1626, 0.1669, 0.052], ["Ga", 0.3328, 0.4997, 0.05], ["Ga", 0.5, 0.8323, 0.0501], ["Ga", 0.5036, 0.3379, 0.0524], ["Ga", 0.6661, 0.6665, 0.051], ["Ga", 0.8328, 0.9995, 0.0508], ["Ga", 0.6674, 0.1666, 0.0506], ["Ga", 0.8347, 0.5002, 0.0513], ["Ga", 0.9995, 0.8334, 0.0512], ["Ga", 0.0006, 0.3336, 0.0502], ["N", 0.0, 0.5, 0.0636], ["N", 0.1667, 0.8333, 0.0636], ["N", 0.0, 0.0, 0.0636], ["N", 0.1667, 0.3333, 0.0636], ["N", 0.3333, 0.6667, 0.0636], ["N", 0.3333, 0.1667, 0.0636], ["N", 0.5, 0.5, 0.0636], ["N", 0.6667, 0.8333, 0.0636], ["N", 0.5, 0.0, 0.0636], ["N", 0.6667, 0.3333, 0.0636], ["N", 0.8333, 0.6667, 0.0636], ["N", 0.8333, 0.1667, 0.0636], ["Ga", 0.0, 0.5, 0.102], ["Ga", 0.1667, 0.8333, 0.102], ["Ga", 0.0, 0.0, 0.102], ["Ga", 0.1667, 0.3333, 0.102], ["Ga", 0.3333, 0.6667, 0.102], ["Ga", 0.3333, 0.1667, 0.102], ["Ga", 0.5, 0.5, 0.102], ["Ga", 0.6667, 0.8333, 0.102], ["Ga", 0.5, 0.0, 0.102], ["Ga", 0.6667, 0.3333, 0.102], ["Ga", 0.8333, 0.6667, 0.102], ["Ga", 0.8333, 0.1667, 0.102], ["N", 0.1667, 0.6667, 0.1146], ["N", 0.3333, 1.0, 0.1146], ["N", 0.1667, 0.1667, 0.1146], ["N", 0.3333, 0.5, 0.1146], ["N", 0.5, 0.8333, 0.1146], ["N", 0.5, 0.3333, 0.1146], ["N", 0.6667, 0.6667, 0.1146], ["N", 0.8333, 1.0, 0.1146], ["N", 0.6667, 0.1667, 0.1146], ["N", 0.8333, 0.5, 0.1146], ["N", 0.0, 0.8333, 0.1146], ["N", 1.0, 0.3333, 0.1146], ["Ga", 0.1667, 0.6667, 0.153], ["Ga", 0.3333, 1.0, 0.153], ["Ga", 0.1667, 0.1667, 0.153], ["Ga", 0.3333, 0.5, 0.153], ["Ga", 0.5, 0.8333, 0.153], ["Ga", 0.5, 0.3333, 0.153], ["Ga", 0.6667, 0.6667, 0.153], ["Ga", 0.8333, 1.0, 0.153], ["Ga", 0.6667, 0.1667, 0.153], ["Ga", 0.8333, 0.5, 0.153], ["Ga", 0.0, 0.8333, 0.153], ["Ga", 1.0, 0.3333, 0.153], ["N", 0.0, 0.5, 0.1656], ["N", 0.1667, 0.8333, 0.1656], ["N", 0.0, 0.0, 0.1656], ["N", 0.1667, 0.3333, 0.1656], ["N", 0.3333, 0.6667, 0.1656], ["N", 0.3333, 0.1667, 0.1656], ["N", 0.5, 0.5, 0.1656], ["N", 0.6667, 0.8333, 0.1656], ["N", 0.5, 0.0, 0.1656], ["N", 0.6667, 0.3333, 0.1656], ["N", 0.8333, 0.6667, 0.1656], ["N", 0.8333, 0.1667, 0.1656], ["Ga", 0.0, 0.5, 0.204], ["Ga", 0.1667, 0.8333, 0.204], ["Ga", 0.0, 0.0, 0.204], ["Ga", 0.1667, 0.3333, 0.204], ["Ga", 0.3333, 0.6667, 0.204], ["Ga", 0.3333, 0.1667, 0.204], ["Ga", 0.5, 0.5, 0.204], ["Ga", 0.6667, 0.8333, 0.204], ["Ga", 0.5, 0.0, 0.204], ["Ga", 0.6667, 0.3333, 0.204], ["Ga", 0.8333, 0.6667, 0.204], ["Ga", 0.8333, 0.1667, 0.204], ["N", 0.1667, 0.6667, 0.2166], ["N", 0.3333, 1.0, 0.2166], ["N", 0.1667, 0.1667, 0.2166], ["N", 0.3333, 0.5, 0.2166], ["N", 0.5, 0.8333, 0.2166], ["N", 0.5, 0.3333, 0.2166], ["N", 0.6667, 0.6667, 0.2166], ["N", 0.8333, 1.0, 0.2166], ["N", 0.6667, 0.1667, 0.2166], ["N", 0.8333, 0.5, 0.2166], ["N", 0.0, 0.8333, 0.2166], ["N", 1.0, 0.3333, 0.2166], ["H", 0.3333, 1.0, 0.2366], ["H", 0.1667, 0.1667, 0.2366], ["H", 0.3333, 0.5, 0.2366], ["H", 0.5, 0.8333, 0.2366], ["H", 0.6667, 0.6667, 0.2366], ["H", 0.6667, 0.1667, 0.2366], ["H", 0.8333, 0.5, 0.2366], ["H", 0.0, 0.8333, 0.2366], ["H", 1.0, 0.3333, 0.2366], ["O", 0.9107, 0.386, 0.6908], ["Ba", 0.8563, 0.5642, 0.7159], ["Ba", 0.7658, 0.0536, 0.7941], ["O", 0.8615, 0.9717, 0.9123], ["O", 0.3963, 0.324, 0.7366], ["O", 0.7055, 0.8542, 0.5874], ["O", 0.9379, 0.78, 0.8601], ["O", 0.2355, 0.6949, 0.7902], ["Lu", 0.4386, 0.3542, 0.8235], ["Lu", 0.8553, 0.825, 0.9435], ["O", 0.1823, 0.9193, 0.8149], ["Lu", 0.679, 0.1911, 0.9481], ["O", 0.6301, 0.9753, 0.6786], ["Lu", 0.0891, 0.3113, 0.8627], ["Lu", 0.7525, 0.3587, 0.8234], ["Ba", 0.4291, 0.1727, 0.8842], ["O", 0.3371, 0.2259, 0.7914], ["Ba", 0.6316, 0.9932, 0.6162], ["O", 0.6261, 0.144, 0.9099], ["O", 0.6849, 0.5903, 0.7495], ["O", 0.1762, 0.3157, 0.5867], ["Ba", 0.5268, 0.1923, 0.7602], ["O", 0.7774, 0.293, 0.7863], ["O", 0.0035, 0.5587, 0.7532], ["Ba", 0.8851, 0.9471, 0.678], ["O", 0.4968, 0.0243, 0.9636], ["O", 0.0148, 0.0082, 0.9631], ["O", 0.0649, 0.291, 0.9035], ["Lu", 0.7248, 0.2039, 0.6757], ["O", 0.3199, 0.6642, 0.9619], ["Ba", 0.9176, 0.2944, 0.7377], ["O", 0.5214, 0.4079, 0.9073], ["Lu", 0.7047, 0.686, 0.6047], ["O", 0.6715, 0.5098, 0.8244], ["O", 0.8065, 0.0274, 0.741], ["O", 0.8343, 0.1746, 0.5888], ["Lu", 0.9815, 0.7496, 0.8217], ["Ba", 0.9625, 0.5397, 0.8797], ["O", 0.6759, 0.3686, 0.5888], ["O", 0.7305, 0.7707, 0.6417], ["O", 0.9829, 0.4809, 0.9621], ["O", 0.8234, 0.6523, 0.9662], ["Ba", 0.1568, 0.8236, 0.7566], ["Ba", 0.2758, 0.0877, 0.9491], ["O", 0.495, 0.4986, 0.9625], ["Ba", 0.1861, 0.8004, 0.5995], ["O", 0.6405, 0.8002, 0.778], ["Ba", 0.3221, 0.466, 0.925], ["Lu", 0.3953, 0.9922, 0.8232], ["Lu", 0.6085, 0.9593, 0.7199], ["O", 0.8335, 0.1557, 0.963], ["O", 0.9526, 0.5494, 0.8199], ["Lu", 0.3015, 0.3789, 0.7694], ["Lu", 0.5006, 0.5449, 0.7247], ["O", 0.3612, 0.7283, 0.5855], ["Ba", 0.1223, 0.3693, 0.6714], ["Ba", 0.4583, 0.2484, 0.612], ["O", 0.1346, 0.1444, 0.6616], ["Lu", 0.3239, 0.7164, 0.8747], ["O", 0.4189, 0.8868, 0.7414], ["Ba", 0.4994, 0.7006, 0.665], ["Ba", 0.8695, 0.386, 0.6167], ["O", 0.1607, 0.8422, 0.9645], ["Ba", 0.5285, 0.8472, 0.9344], ["Lu", 0.6551, 0.4982, 0.941], ["O", 0.4922, 0.5251, 0.5917], ["O", 0.9593, 0.0826, 0.8538], ["Lu", 0.0562, 0.5019, 0.7892], ["O", 0.3607, 0.569, 0.7479], ["O", 0.5887, 0.2421, 0.6524], ["O", 0.5212, 0.2128, 0.8334], ["O", 0.4252, 0.4715, 0.6866], ["O", 0.5154, 0.975, 0.7943], ["O", 0.644, 0.3376, 0.9652], ["Ba", 0.0953, 0.0941, 0.811], ["O", 0.4551, 0.0298, 0.5878], ["O", 0.1652, 0.0327, 0.5769], ["Lu", 0.9969, 0.9658, 0.8827], ["O", 0.8916, 0.8042, 0.79], ["O", 0.2651, 0.2905, 0.8481], ["O", 0.0755, 0.5335, 0.5868], ["O", 0.658, 0.1765, 0.7184], ["Lu", 0.428, 0.7597, 0.7722], ["Lu", 0.143, 0.665, 0.9471], ["O", 0.1684, 0.2993, 0.9617], ["O", 0.4471, 0.5122, 0.7979], ["O", 0.1941, 0.6896, 0.9073], ["O", 0.4246, 0.92, 0.8587], ["O", 0.6373, 0.769, 0.7142], ["O", 0.798, 0.6656, 0.9142], ["O", 0.0924, 0.3237, 0.7811], ["O", 0.2605, 0.5541, 0.6389], ["O", 0.8869, 0.7026, 0.588], ["O", 0.1811, 0.0535, 0.9044], ["Ba", 0.7163, 0.0584, 0.8742], ["O", 0.6919, 0.8286, 0.9636], ["Lu", 0.2817, 0.5252, 0.6004], ["Lu", 0.7983, 0.8285, 0.7445], ["Ba", 0.0083, 0.1082, 0.6133], ["O", 0.9572, 0.8297, 0.7212], ["O", 0.1681, 0.5297, 0.8591], ["Lu", 0.9908, 0.1648, 0.9383], ["Lu", 0.6672, 0.6308, 0.7899], ["Ba", 0.6519, 0.6229, 0.8754], ["Ba", 0.3665, 0.2242, 0.6872], ["O", 0.8524, 0.2957, 0.8523], ["O", 0.4866, 0.7046, 0.8915], ["O", 0.8675, 0.1866, 0.6473]]}, "structure_after_r2scan": {"lattice_angstrom": [[9.567, 5.524, 0.0], [-9.567, 5.524, 0.0], [0.0, 0.0, 50.918]], "sites_fractional": [["Ga", 0.0102, 0.5035, 0.5524], ["Ga", 0.1681, 0.84, 0.5399], ["Ga", 0.0208, 0.0052, 0.5497], ["Ga", 0.164, 0.3314, 0.5508], ["Ga", 0.3467, 0.687, 0.5511], ["Ga", 0.3117, 0.1503, 0.5503], ["Ga", 0.4946, 0.5007, 0.5545], ["Ga", 0.6779, 0.8404, 0.5524], ["Ga", 0.4994, 0.0109, 0.5533], ["Ga", 0.6688, 0.3402, 0.5537], ["Ga", 0.8438, 0.6684, 0.5522], ["Ga", 0.8345, 0.17, 0.5533], ["N", 0.1727, 0.6734, 0.5377], ["N", 0.3374, 0.0039, 0.5358], ["N", 0.1681, 0.1754, 0.5352], ["N", 0.3335, 0.5085, 0.54], ["N", 0.5144, 0.8494, 0.5391], ["N", 0.49, 0.3284, 0.5416], ["N", 0.6689, 0.6642, 0.5406], ["N", 0.8469, 0.0059, 0.54], ["N", 0.6681, 0.173, 0.5397], ["N", 0.8407, 0.5022, 0.5394], ["N", 0.9978, 0.833, 0.5358], ["N", 0.0001, 0.3351, 0.5386], ["Ga", 0.167, 0.6636, 0.4991], ["Ga", 0.3379, 0.0039, 0.4981], ["Ga", 0.1669, 0.1683, 0.4985], ["Ga", 0.3337, 0.5006, 0.5011], ["Ga", 0.5029, 0.8366, 0.5008], ["Ga", 0.4988, 0.3332, 0.5017], ["Ga", 0.6664, 0.6658, 0.5014], ["Ga", 0.8351, 0.0016, 0.5011], ["Ga", 0.6673, 0.168, 0.5013], ["Ga", 0.8342, 0.4998, 0.501], ["Ga", 0.9959, 0.8328, 0.498], ["Ga", 0.9994, 0.3326, 0.5006], ["N", 0.0, 0.5, 0.4875], ["N", 0.1667, 0.8333, 0.4875], ["N", 0.0, 0.0, 0.4875], ["N", 0.1667, 0.3333, 0.4875], ["N", 0.3333, 0.6667, 0.4875], ["N", 0.3333, 0.1667, 0.4875], ["N", 0.5, 0.5, 0.4875], ["N", 0.6667, 0.8333, 0.4875], ["N", 0.5, 0.0, 0.4875], ["N", 0.6667, 0.3333, 0.4875], ["N", 0.8333, 0.6667, 0.4875], ["N", 0.8333, 0.1667, 0.4875], ["Ga", 0.0, 0.5, 0.449], ["Ga", 0.1667, 0.8333, 0.449], ["Ga", 0.0, 0.0, 0.449], ["Ga", 0.1667, 0.3333, 0.449], ["Ga", 0.3333, 0.6667, 0.449], ["Ga", 0.3333, 0.1667, 0.449], ["Ga", 0.5, 0.5, 0.449], ["Ga", 0.6667, 0.8333, 0.449], ["Ga", 0.5, 0.0, 0.449], ["Ga", 0.6667, 0.3333, 0.449], ["Ga", 0.8333, 0.6667, 0.449], ["Ga", 0.8333, 0.1667, 0.449], ["N", 0.1667, 0.6667, 0.4364], ["N", 0.3333, 1.0, 0.4364], ["N", 0.1667, 0.1667, 0.4364], ["N", 0.3333, 0.5, 0.4364], ["N", 0.5, 0.8333, 0.4364], ["N", 0.5, 0.3333, 0.4364], ["N", 0.6667, 0.6667, 0.4364], ["N", 0.8333, 1.0, 0.4364], ["N", 0.6667, 0.1667, 0.4364], ["N", 0.8333, 0.5, 0.4364], ["N", 0.0, 0.8333, 0.4364], ["N", 1.0, 0.3333, 0.4364], ["Ga", 0.1667, 0.6667, 0.398], ["Ga", 0.3333, 1.0, 0.398], ["Ga", 0.1667, 0.1667, 0.398], ["Ga", 0.3333, 0.5, 0.398], ["Ga", 0.5, 0.8333, 0.398], ["Ga", 0.5, 0.3333, 0.398], ["Ga", 0.6667, 0.6667, 0.398], ["Ga", 0.8333, 1.0, 0.398], ["Ga", 0.6667, 0.1667, 0.398], ["Ga", 0.8333, 0.5, 0.398], ["Ga", 0.0, 0.8333, 0.398], ["Ga", 1.0, 0.3333, 0.398], ["N", 0.0, 0.5, 0.3854], ["N", 0.1667, 0.8333, 0.3854], ["N", 0.0, 0.0, 0.3854], ["N", 0.1667, 0.3333, 0.3854], ["N", 0.3333, 0.6667, 0.3854], ["N", 0.3333, 0.1667, 0.3854], ["N", 0.5, 0.5, 0.3854], ["N", 0.6667, 0.8333, 0.3854], ["N", 0.5, 0.0, 0.3854], ["N", 0.6667, 0.3333, 0.3854], ["N", 0.8333, 0.6667, 0.3854], ["N", 0.8333, 0.1667, 0.3854], ["Ga", 0.0, 0.5, 0.347], ["Ga", 0.1667, 0.8333, 0.347], ["Ga", 0.0, 0.0, 0.347], ["Ga", 0.1667, 0.3333, 0.347], ["Ga", 0.3333, 0.6667, 0.347], ["Ga", 0.3333, 0.1667, 0.347], ["Ga", 0.5, 0.5, 0.347], ["Ga", 0.6667, 0.8333, 0.347], ["Ga", 0.5, 0.0, 0.347], ["Ga", 0.6667, 0.3333, 0.347], ["Ga", 0.8333, 0.6667, 0.347], ["Ga", 0.8333, 0.1667, 0.347], ["N", 0.1667, 0.6667, 0.3344], ["N", 0.3333, 1.0, 0.3344], ["N", 0.1667, 0.1667, 0.3344], ["N", 0.3333, 0.5, 0.3344], ["N", 0.5, 0.8333, 0.3344], ["N", 0.5, 0.3333, 0.3344], ["N", 0.6667, 0.6667, 0.3344], ["N", 0.8333, 1.0, 0.3344], ["N", 0.6667, 0.1667, 0.3344], ["N", 0.8333, 0.5, 0.3344], ["N", 0.0, 0.8333, 0.3344], ["N", 1.0, 0.3333, 0.3344], ["H", 0.3333, 1.0, 0.3144], ["H", 0.1667, 0.1667, 0.3144], ["H", 0.3333, 0.5, 0.3144], ["H", 0.5, 0.8333, 0.3144], ["H", 0.6667, 0.6667, 0.3144], ["H", 0.6667, 0.1667, 0.3144], ["H", 0.8333, 0.5, 0.3144], ["H", 0.0, 0.8333, 0.3144], ["H", 1.0, 0.3333, 0.3144], ["Ga", 0.9934, 0.4918, 0.9981], ["Ga", 0.1606, 0.829, 0.9996], ["Ga", 0.9988, 0.9972, 0.9998], ["Ga", 0.1665, 0.33, 0.9978], ["Ga", 0.328, 0.663, 0.998], ["Ga", 0.3339, 0.1675, 0.0093], ["Ga", 0.4994, 0.5026, 0.9983], ["Ga", 0.6649, 0.8297, 0.9994], ["Ga", 0.497, 0.9979, 0.9992], ["Ga", 0.6666, 0.3342, 0.0008], ["Ga", 0.8312, 0.6618, 0.0008], ["Ga", 0.8332, 0.1639, 0.9996], ["N", 0.162, 0.6627, 0.0119], ["N", 0.3306, 0.9969, 0.013], ["N", 0.1642, 0.164, 0.0133], ["N", 0.3307, 0.4978, 0.0114], ["N", 0.4964, 0.8307, 0.0115], ["N", 0.5005, 0.3361, 0.0132], ["N", 0.6643, 0.6642, 0.013], ["N", 0.8327, 0.9979, 0.0124], ["N", 0.6655, 0.1648, 0.0122], ["N", 0.8325, 0.4963, 0.0133], ["N", 0.9978, 0.832, 0.0129], ["N", 0.0005, 0.3295, 0.0119], ["Ga", 0.1658, 0.6652, 0.0501], ["Ga", 0.333, 0.9966, 0.0518], ["Ga", 0.1632, 0.1667, 0.0518], ["Ga", 0.3329, 0.5, 0.0499], ["Ga", 0.4994, 0.8321, 0.0501], ["Ga", 0.5032, 0.3372, 0.0519], ["Ga", 0.6664, 0.6667, 0.0507], ["Ga", 0.8327, 0.9996, 0.0506], ["Ga", 0.667, 0.1664, 0.0506], ["Ga", 0.8345, 0.5002, 0.051], ["Ga", 0.9996, 0.8331, 0.0509], ["Ga", 0.0002, 0.3334, 0.0502], ["N", 0.0, 0.5, 0.0636], ["N", 0.1667, 0.8333, 0.0636], ["N", 0.0, 0.0, 0.0636], ["N", 0.1667, 0.3333, 0.0636], ["N", 0.3333, 0.6667, 0.0636], ["N", 0.3333, 0.1667, 0.0636], ["N", 0.5, 0.5, 0.0636], ["N", 0.6667, 0.8333, 0.0636], ["N", 0.5, 0.0, 0.0636], ["N", 0.6667, 0.3333, 0.0636], ["N", 0.8333, 0.6667, 0.0636], ["N", 0.8333, 0.1667, 0.0636], ["Ga", 0.0, 0.5, 0.102], ["Ga", 0.1667, 0.8333, 0.102], ["Ga", 0.0, 0.0, 0.102], ["Ga", 0.1667, 0.3333, 0.102], ["Ga", 0.3333, 0.6667, 0.102], ["Ga", 0.3333, 0.1667, 0.102], ["Ga", 0.5, 0.5, 0.102], ["Ga", 0.6667, 0.8333, 0.102], ["Ga", 0.5, 0.0, 0.102], ["Ga", 0.6667, 0.3333, 0.102], ["Ga", 0.8333, 0.6667, 0.102], ["Ga", 0.8333, 0.1667, 0.102], ["N", 0.1667, 0.6667, 0.1146], ["N", 0.3333, 1.0, 0.1146], ["N", 0.1667, 0.1667, 0.1146], ["N", 0.3333, 0.5, 0.1146], ["N", 0.5, 0.8333, 0.1146], ["N", 0.5, 0.3333, 0.1146], ["N", 0.6667, 0.6667, 0.1146], ["N", 0.8333, 1.0, 0.1146], ["N", 0.6667, 0.1667, 0.1146], ["N", 0.8333, 0.5, 0.1146], ["N", 0.0, 0.8333, 0.1146], ["N", 1.0, 0.3333, 0.1146], ["Ga", 0.1667, 0.6667, 0.153], ["Ga", 0.3333, 1.0, 0.153], ["Ga", 0.1667, 0.1667, 0.153], ["Ga", 0.3333, 0.5, 0.153], ["Ga", 0.5, 0.8333, 0.153], ["Ga", 0.5, 0.3333, 0.153], ["Ga", 0.6667, 0.6667, 0.153], ["Ga", 0.8333, 1.0, 0.153], ["Ga", 0.6667, 0.1667, 0.153], ["Ga", 0.8333, 0.5, 0.153], ["Ga", 0.0, 0.8333, 0.153], ["Ga", 1.0, 0.3333, 0.153], ["N", 0.0, 0.5, 0.1656], ["N", 0.1667, 0.8333, 0.1656], ["N", 0.0, 0.0, 0.1656], ["N", 0.1667, 0.3333, 0.1656], ["N", 0.3333, 0.6667, 0.1656], ["N", 0.3333, 0.1667, 0.1656], ["N", 0.5, 0.5, 0.1656], ["N", 0.6667, 0.8333, 0.1656], ["N", 0.5, 0.0, 0.1656], ["N", 0.6667, 0.3333, 0.1656], ["N", 0.8333, 0.6667, 0.1656], ["N", 0.8333, 0.1667, 0.1656], ["Ga", 0.0, 0.5, 0.204], ["Ga", 0.1667, 0.8333, 0.204], ["Ga", 0.0, 0.0, 0.204], ["Ga", 0.1667, 0.3333, 0.204], ["Ga", 0.3333, 0.6667, 0.204], ["Ga", 0.3333, 0.1667, 0.204], ["Ga", 0.5, 0.5, 0.204], ["Ga", 0.6667, 0.8333, 0.204], ["Ga", 0.5, 0.0, 0.204], ["Ga", 0.6667, 0.3333, 0.204], ["Ga", 0.8333, 0.6667, 0.204], ["Ga", 0.8333, 0.1667, 0.204], ["N", 0.1667, 0.6667, 0.2166], ["N", 0.3333, 1.0, 0.2166], ["N", 0.1667, 0.1667, 0.2166], ["N", 0.3333, 0.5, 0.2166], ["N", 0.5, 0.8333, 0.2166], ["N", 0.5, 0.3333, 0.2166], ["N", 0.6667, 0.6667, 0.2166], ["N", 0.8333, 1.0, 0.2166], ["N", 0.6667, 0.1667, 0.2166], ["N", 0.8333, 0.5, 0.2166], ["N", 0.0, 0.8333, 0.2166], ["N", 1.0, 0.3333, 0.2166], ["H", 0.3333, 1.0, 0.2366], ["H", 0.1667, 0.1667, 0.2366], ["H", 0.3333, 0.5, 0.2366], ["H", 0.5, 0.8333, 0.2366], ["H", 0.6667, 0.6667, 0.2366], ["H", 0.6667, 0.1667, 0.2366], ["H", 0.8333, 0.5, 0.2366], ["H", 0.0, 0.8333, 0.2366], ["H", 1.0, 0.3333, 0.2366], ["O", 0.8889, 0.362, 0.6925], ["Ba", 0.8238, 0.5269, 0.7187], ["Ba", 0.7068, 0.0053, 0.7925], ["O", 0.8626, 0.9742, 0.9134], ["O", 0.3427, 0.2792, 0.7342], ["O", 0.7045, 0.8462, 0.588], ["O", 0.8818, 0.7323, 0.8566], ["O", 0.2293, 0.6807, 0.7957], ["Lu", 0.4024, 0.2949, 0.82], ["Lu", 0.8366, 0.8232, 0.9443], ["O", 0.1194, 0.8566, 0.8119], ["Lu", 0.6641, 0.1754, 0.9457], ["O", 0.6104, 0.9507, 0.6759], ["Lu", 0.1219, 0.2696, 0.8667], ["Lu", 0.7057, 0.307, 0.8193], ["Ba", 0.4175, 0.1248, 0.8796], ["O", 0.2651, 0.163, 0.7899], ["Ba", 0.6166, 0.9801, 0.6167], ["O", 0.6041, 0.087, 0.9088], ["O", 0.6344, 0.5467, 0.7475], ["O", 0.1671, 0.3071, 0.5866], ["Ba", 0.4782, 0.1462, 0.758], ["O", 0.7218, 0.2382, 0.782], ["O", 0.982, 0.5385, 0.7587], ["Ba", 0.8647, 0.9277, 0.6781], ["O", 0.4901, 0.0154, 0.9635], ["O", 0.0088, 0.0026, 0.9632], ["O", 0.0879, 0.2848, 0.9062], ["Lu", 0.7081, 0.1827, 0.6753], ["O", 0.3099, 0.6574, 0.9619], ["Ba", 0.8792, 0.2625, 0.7408], ["O", 0.529, 0.3646, 0.9095], ["Lu", 0.7003, 0.6715, 0.6042], ["O", 0.6346, 0.4617, 0.8199], ["O", 0.7595, 0.9902, 0.7404], ["O", 0.8236, 0.1672, 0.5888], ["Lu", 0.9163, 0.6884, 0.8191], ["Ba", 0.9424, 0.4714, 0.8736], ["O", 0.6736, 0.3782, 0.5887], ["O", 0.7235, 0.7458, 0.6418], ["O", 0.9853, 0.48, 0.9624], ["O", 0.828, 0.6539, 0.9655], ["Ba", 0.1112, 0.7998, 0.7565], ["Ba", 0.2654, 0.0756, 0.9447], ["O", 0.502, 0.4966, 0.9627], ["Ba", 0.1735, 0.7924, 0.6009], ["O", 0.5826, 0.7519, 0.7755], ["Ba", 0.3211, 0.4659, 0.9281], ["Lu", 0.335, 0.9124, 0.8177], ["Lu", 0.5675, 0.9285, 0.7169], ["O", 0.8254, 0.1569, 0.9629], ["O", 0.9184, 0.499, 0.8213], ["Lu", 0.247, 0.3245, 0.7682], ["Lu", 0.4493, 0.5031, 0.7238], ["O", 0.3555, 0.7233, 0.5866], ["Ba", 0.1026, 0.3483, 0.6729], ["Ba", 0.451, 0.2436, 0.6111], ["O", 0.1133, 0.1132, 0.6608], ["Lu", 0.3053, 0.6676, 0.871], ["O", 0.367, 0.8459, 0.7352], ["Ba", 0.4846, 0.6728, 0.6635], ["Ba", 0.8585, 0.3729, 0.6173], ["O", 0.1652, 0.8388, 0.9638], ["Ba", 0.5093, 0.8322, 0.9312], ["Lu", 0.659, 0.4934, 0.9407], ["O", 0.4833, 0.5194, 0.5914], ["O", 0.9677, 0.0567, 0.8569], ["Lu", 0.0518, 0.4828, 0.793], ["O", 0.3002, 0.5182, 0.7468], ["O", 0.584, 0.2223, 0.6491], ["O", 0.4758, 0.1488, 0.8259], ["O", 0.3926, 0.4381, 0.6846], ["O", 0.4662, 0.9372, 0.7863], ["O", 0.6511, 0.3334, 0.9648], ["Ba", 0.0295, 0.0278, 0.8092], ["O", 0.4531, 0.03, 0.5873], ["O", 0.1646, 0.0276, 0.5766], ["Lu", 0.962, 0.9029, 0.8848], ["O", 0.8347, 0.7628, 0.788], ["O", 0.3078, 0.2773, 0.8559], ["O", 0.0686, 0.5269, 0.5871], ["O", 0.618, 0.146, 0.7159], ["Lu", 0.3808, 0.7226, 0.7666], ["Lu", 0.135, 0.6578, 0.9448], ["O", 0.1661, 0.293, 0.9628], ["O", 0.3977, 0.4521, 0.7958], ["O", 0.1922, 0.651, 0.9053], ["O", 0.3941, 0.8682, 0.8538], ["O", 0.5847, 0.7303, 0.7136], ["O", 0.7819, 0.6765, 0.9127], ["O", 0.0474, 0.2848, 0.7823], ["O", 0.2366, 0.5363, 0.6394], ["O", 0.8911, 0.7039, 0.5875], ["O", 0.1616, 0.9927, 0.9009], ["Ba", 0.7032, 0.0135, 0.8723], ["O", 0.6726, 0.8258, 0.9637], ["Lu", 0.2661, 0.5159, 0.6008], ["Lu", 0.7477, 0.7897, 0.7433], ["Ba", 0.9951, 0.0947, 0.6133], ["O", 0.9144, 0.7923, 0.7221], ["O", 0.1511, 0.4682, 0.8556], ["Lu", 0.9848, 0.1595, 0.9394], ["Lu", 0.6116, 0.5837, 0.7875], ["Ba", 0.6137, 0.5582, 0.8737], ["Ba", 0.343, 0.1928, 0.6858], ["O", 0.778, 0.24, 0.8511], ["O", 0.4758, 0.6736, 0.8883], ["O", 0.8567, 0.1688, 0.6477]]}, "definitions": "The barrier for holes is the channel's valence edge less the insulator's, and that for electrons is the insulator's conduction edge less the channel's. By our own rule, the glass's valence edge passes over one filled level for every 20 anions, which in oxides usually puts it 0.2 to 0.7 eV under the highest, and with nitrogen can put it further. Its conduction edge passes over up to as many empty levels that are spread over fewer than ten atoms.", "run_times": ["r²SCAN and HSE06 on the channel's crystal (4 atoms): 11 s on 16 vCPUs (Intel Xeon).", "melt, quench and vibrations of the glass with PET-MAD, 6 runs (90 atoms): 1,459 to 2,701 s each on 4 vCPUs (AMD EPYC).", "r²SCAN relaxation of the glass in the DFT code, 6 runs (90 atoms): 147 to 677 s each on 16 vCPUs (AMD EPYC, Intel Xeon).", "levels of the glass in the DFT code, once with HSE06 and twice with dielectric-dependent PBE0, 6 runs (90 atoms): 462 to 1,016 s each on 16 vCPUs (AMD EPYC, Intel Xeon).", "melt and quench of the insulator on the channel with PET-MAD, 10 runs (276 atoms): 1,076 to 1,989 s each on 16 vCPUs (AMD EPYC).", "r²SCAN relaxation of the stack in the DFT code, 10 runs (366 atoms): 608 to 1,109 s each on 16 vCPUs (AMD EPYC, Intel Xeon)."]}